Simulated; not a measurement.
{"step": "CHC* → CH* + C*", "face": "Ru(0001)", "about": "Part of a network of reactions for the thermal atomic layer deposition of Ru on itself. The slab was cut from the crystal at rev-vdW-DF2's lattice (a = 2.711, c = 4.276 Å), and is 6.4 Å thick, with its lowest 50% of atoms held. In rev-vdW-DF2's tests of this slab with Cl, CO and an adatom, a finer k-mesh than the energies' moved an energy of adsorption by up to 0.01 eV (0.5%), a wider cell (where the site was the same) by 0.01 eV (0.6%), and more held layers by 0.07 eV (3.3%), where the percentages are of those energies' mean size.", "method": "Plane-wave PAW DFT in our DFT code. rev-vdW-DF2 made the structures and vibrations, from starts that learned potentials proposed, and r²SCAN+rVV10, optB88-vdW and RPBE are single points on those structures. optB88-vdW is close kin to rev-vdW-DF2, so their agreement shows little, and RPBE has no dispersion, so it binds large fragments too weakly. A star marks what is adsorbed. Each fragment is alone in its cell on a clean face, where a film that grows is crowded and rough. Energies are electronic, with no zero-point energy unless they say so. The slab is Ru64, with its lowest 32 atoms held, in a cell of 1.02 nm² by 22.5 Å, with a dipole correction. Its k-mesh is 2×2 shifted for structures and 3×3 shifted for energies, which are extrapolated from a Gaussian smearing of 0.2 eV. Each energy had a search for lower electronic states. rev-vdW-DF2's also tested for a magnet, and the other methods have spin only where it found one. Wavenumbers are with the slab held still, so by the reduced mass the stretch of a bond to one of its atoms is too low, by up to about half where that atom is much the lighter. Reactants and products are each at their lowest found, and apart, from runs that aren't among those timed here. Atoms count as bonded within 1.22 times the sum of their covalent radii plus 0.1 Å, and hollows of different stacking aren't told apart.", "search": "The learned potential PET-MAD began 18 scans and 40 guesses with the bonds half made, and refined the lowest, which it also tried at 24 other places. Another learned potential climbed from 32 copies of the lowest tops. DFT tried 2 of the lowest paths, and a lower one may exist. Moves between sites and conformers are taken to be faster than the step. One calculator jumped between all these structures, which is the likely cause of any warning on its trajectory's energy.", "known_errors": ["Against 15 barriers of small molecules on Ru, Rh, Ir and NiAl, derived from measurements (three are those of functionals that match molecular beams, one of them RPBE), the mean absolute error was 0.41 eV (46% of the mean size) in rev-vdW-DF2, 0.50 (55%) in r²SCAN+rVV10, 0.35 (39%) in optB88-vdW and 0.16 (18%) in RPBE. On average rev-vdW-DF2 put the 7 from the gas 0.56 eV (77%) too low, the 5 splittings on the surface 0.29 eV (31%) too low and the 3 recombinations 0.28 eV (22%) too high. In rev-vdW-DF2, 29 differences between them of over 0.2 eV (0.87 on average) were 58% off, and 86% had the right sign. So rev-vdW-DF2 missed our pass mark (0.2 eV and 25%, with differences under 50% off and 85% right in sign). RPBE met it. Trends between faces are barely tested. No measured case had a halogen, a precursor or a large ligand, or was on Mo or a silicide.", "A random 162 steps were searched again on PET-MAD alone, about three times as hard and from another seed. In rev-vdW-DF2 its top was over 0.1 eV lower (about 14% of a typical barrier) in 24, and that much higher in 11. Only 10 of the lower ones were converged saddles that lead to the products, and those were at most 0.5 eV lower.", "As a test of the program alone, VASP made r²SCAN+rVV10 single points on the same structures for 1099 steps of smaller fragments without spin. Its barriers differed from our DFT code's by a mean 0.004 eV (0.6% of their mean size), and by at most 0.03."], "outcome": "The top is a saddle that was converged on DFT's forces, with a negative curvature along its mode. DFT relaxations from its two sides gave the structures before and after it. Those could stop at 0.05 eV/Å, so either may be a shelf and no true minimum.", "top_above_the_reactants_eV": {"rev-vdW-DF2": 1.04, "r²SCAN+rVV10": 1.07, "optB88-vdW": 1.03, "RPBE": 1.05, "range": "0.04 eV, 4% of their mean size (0.04 eV without RPBE)"}, "reaction_energy_eV": {"rev-vdW-DF2": -0.3, "r²SCAN+rVV10": -0.41, "optB88-vdW": -0.32, "RPBE": -0.26, "range": "0.15 eV, 47% of their mean size (0.11 eV without RPBE)", "signs": "agree"}, "rates": {"about": "By transition-state theory, at kT/h over the highest in free energy of the top and the two sides, with no tunnelling, diffusion or count of equivalent paths. Where two fragments meet, a constant is per site, and is to be multiplied by both coverages. The adsorbate's atoms vibrate harmonically on a rigid slab, with imaginary modes and those under 50 cm⁻¹ raised to that, which understates the entropy of what is loosely bound.", "°C": [200, 300, 400], "forward": {"rev-vdW-DF2_zero_point_change_to_the_top_eV": -0.05, "rev-vdW-DF2_prefactor_over_the_top_at_300_°C_per_s": "5.3e+12", "log10_rate_constant_per_s": {"rev-vdW-DF2": [2.1, 3.9, 5.3], "r²SCAN+rVV10": [1.8, 3.7, 5.1], "optB88-vdW": [2.2, 4.0, 5.4], "RPBE": [2.0, 3.9, 5.2], "range": [0.4, 0.3, 0.3], "range_without_RPBE": [0.4, 0.3, 0.3]}}, "backward": {"rev-vdW-DF2_zero_point_change_to_the_top_eV": -0.01, "rev-vdW-DF2_prefactor_over_the_top_at_300_°C_per_s": "7.8e+12", "log10_rate_constant_per_s": {"rev-vdW-DF2": [-1.4, 1.1, 2.9], "r²SCAN+rVV10": [-2.8, 0.0, 1.9], "optB88-vdW": [-1.5, 1.1, 2.8], "RPBE": [-0.9, 1.5, 3.2], "range": [1.9, 1.5, 1.3], "range_without_RPBE": [1.4, 1.1, 1.0]}}}, "in_rev-vdW-DF2": {"apart": {"CHC*": "C to 3 Ru (×2)", "CH*": "C to 3 Ru", "C*": "C to 3 Ru"}, "along_the_path": {"before": {"eV_against_the_top_on_the_structures_mesh": -1.07, "parting_C1–C2_Å": 1.4, "bonded": "C to 3 Ru (×2)"}, "top": {"eV_against_the_top_on_the_structures_mesh": 0.0, "parting_C1–C2_Å": 2.12, "bonded": "C to 3 Ru; C to 2 Ru"}, "after": {"eV_against_the_top_on_the_structures_mesh": -1.09, "parting_C1–C2_Å": 2.96, "bonded": "C to 3 Ru (×2)"}}, "at_the_top": {"bonds_to_the_slab_Å": {"C1–Ru(s)": [1.91, 1.93, 1.99], "C2–Ru(s)": [1.92, 2.03]}, "own_bonds_Å": {"C2–H3": 1.1}, "bader_charge_e": -0.89, "bader_charges_e": {"C1": -0.58, "C2": -0.42, "H3": 0.11}, "work_function_eV": {"clean": 5.3, "with_it": 5.19}, "d_band_centre_of_the_bonded_atoms_when_clean_eV": -1.46, "largest_move_of_a_slab_atom_Å": 0.15, "wavenumbers_cm-1": "265i 381 430 489 537 613 677 823 3044", "structure_Å": "C1 0.00 0.00 1.11; C2 -1.50 1.45 1.49; H3 -1.49 1.35 2.59; Ru(s) -1.48 -0.73 0.10; Ru(s) 1.42 -0.75 0.07; Ru(s) -0.03 1.73 0.13; Ru(s) -2.78 1.66 0.08"}}, "run_times": ["a search for a fragment's poses with the learned potential PET-MAD (67 atoms): 72 s on 16 vCPUs (AMD EPYC).", "a search for a step's saddles with the learned potential PET-MAD (67 atoms): 222 s on 16 vCPUs (AMD EPYC).", "rev-vdW-DF2 search for a saddle and its ends in our DFT code, with the learned potential PET-MAD choosing the steps (67 atoms): 384 s on 16 vCPUs (AMD EPYC).", "rev-vdW-DF2 relaxation of a slab in our DFT code (64 atoms): 29 s on 16 vCPUs (AMD EPYC).", "rev-vdW-DF2 single point on a slab in our DFT code, with a search for lower electronic states, 3 runs (64 to 67 atoms): 16 to 310 s each on 16 vCPUs (AMD EPYC).", "r²SCAN+rVV10 single point on a slab in our DFT code, with a search for lower electronic states, 2 runs (64 to 67 atoms): 129 to 130 s each on 16 vCPUs (AMD EPYC).", "optB88-vdW single point on a slab in our DFT code, with a search for lower electronic states, 2 runs (64 to 67 atoms): 32 to 44 s each on 16 vCPUs (AMD EPYC).", "RPBE single point on a slab in our DFT code, with a search for lower electronic states, 2 runs (64 to 67 atoms): 24 to 38 s each on 16 vCPUs (AMD EPYC).", "searches for saddles and their ends with a learned potential, and not DFT (67 atoms): 22 s on one shared H100.", "rev-vdW-DF2 force constants of an adsorbate by finite differences in our DFT code (67 atoms): 179 s on 16 vCPUs (AMD EPYC)."]}